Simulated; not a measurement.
{"series": "Splitting the dimer of NbZ5, in the gas", "what_changes": "the ligand Z", "about": "These values are gathered from the members' own records, and the series may have further members that aren't given here. A pair of members is compared in the methods that have both. The methods disagree on it if two put it in opposite orders, each by more than any stated margin, and it's otherwise too close to tell if one is within that margin. Signs are counted likewise. A percentage is null where the mean size is within the margin. Agreement between methods doesn't show that they're right.", "quantities": [{"quantity": "the reaction's enthalpy at 298 K, in kJ/mol", "methods_and_checks": ["Single points, in Gaussian bases, on PBE0-D3(BJ) structures, with shared vibrational and spin–orbit terms. CCSD(T) is in a triple-zeta basis, with MP2's correction to quadruple zeta. A member may never have been made. The check that follows covers only the members that are marked as within it. On 20 measured enthalpies of splitting dimers (halides of Li, Na, K, Al, Ga, In, Sn and Fe, and Al2Me6), ωB97M-V is off by a mean of 5 kJ/mol (3.1%), and passes the marks that were set beforehand."], "members": [{"member": "NbH5 (Z = H)", "note": "The dimer is bridged by 3 H. ωB97M-V's reaction energy is 33 kJ/mol below CCSD(T)'s 318 (both electronic), so the main value is unsure.", "ωB97M-V": 267.2, "PBE0-D3(BJ)": 295.5, "r²SCAN-D4": 291.7, "ωB97M(2)": 300.1, "CCSD(T)": 300.2}, {"member": "NbMe5 (Z = Me)", "note": "The lowest dimer found is a loose pair, with no bonded bridge.", "ωB97M-V": 12.9, "PBE0-D3(BJ)": 14.6, "r²SCAN-D4": 9.8, "ωB97M(2)": 12.1, "CCSD(T)": 15.1}, {"member": "NbEt5 (Z = Et)", "note": "The lowest dimer found is a loose pair, with no bonded bridge.", "ωB97M-V": 25.6, "PBE0-D3(BJ)": 25.7, "r²SCAN-D4": 20.2, "ωB97M(2)": 22.8}, {"member": "NbF5 (Z = F)", "note": "The dimer is bridged by 2 F.", "ωB97M-V": 93.3, "PBE0-D3(BJ)": 72.0, "r²SCAN-D4": 86.5, "ωB97M(2)": 97.3, "CCSD(T)": 104.3}, {"member": "NbCl5 (Z = Cl)", "note": "The dimer is bridged by 2 Cl.", "ωB97M-V": 55.2, "PBE0-D3(BJ)": 50.8, "r²SCAN-D4": 43.2, "ωB97M(2)": 68.3, "CCSD(T)": 62.2}, {"member": "NbBr5 (Z = Br)", "note": "The dimer is bridged by 2 Br.", "ωB97M-V": 53.7, "PBE0-D3(BJ)": 55.1, "r²SCAN-D4": 38.0, "ωB97M(2)": 70.4}, {"member": "NbI5 (Z = I)", "note": "The dimer is bridged by 2 I.", "ωB97M-V": 63.7, "PBE0-D3(BJ)": 74.3, "r²SCAN-D4": 39.6, "ωB97M(2)": 86.0}, {"member": "Nb(NH2)5 (Z = NH2, amido)", "note": "The dimer is bridged by 2 NH2.", "ωB97M-V": 121.2, "PBE0-D3(BJ)": 115.1, "r²SCAN-D4": 113.9, "ωB97M(2)": 132.1, "CCSD(T)": 137.7}, {"member": "Nb(NMe2)5 (Z = NMe2, dimethylamido)", "note": "The lowest dimer found is a loose pair, with no bonded bridge.", "ωB97M-V": 34.1, "PBE0-D3(BJ)": 28.4, "r²SCAN-D4": 26.2, "ωB97M(2)": 30.6}, {"member": "Nb(OH)5 (Z = OH, hydroxo)", "note": "The dimer is bridged by 2 OH.", "ωB97M-V": 138.2, "PBE0-D3(BJ)": 127.5, "r²SCAN-D4": 136.0, "ωB97M(2)": 145.8, "CCSD(T)": 154.0}, {"member": "Nb(OMe)5 (Z = OMe, methoxo)", "note": "The dimer is bridged by 2 OMe.", "ωB97M-V": 147.2, "PBE0-D3(BJ)": 127.5, "r²SCAN-D4": 133.2, "ωB97M(2)": 150.6}, {"member": "Nb(OEt)5 (Z = OEt, ethoxo)", "note": "The dimer is bridged by 2 OEt.", "ωB97M-V": 157.2, "PBE0-D3(BJ)": 134.8, "r²SCAN-D4": 135.5, "ωB97M(2)": 158.3}], "agreement": {"margin": 4.0, "all methods": {"on_each_member's_sign": {"agree": 12, "disagree": 0}, "on_each_pair's_order": {"agree": 58, "disagree": 1, "too_close_to_tell": 7}}, "PBE0-D3(BJ) against ωB97M-V": {"on_each_member's_sign": {"agree": 12, "disagree": 0}, "on_each_pair's_order": {"agree": 62, "disagree": 0, "too_close_to_tell": 4}, "mean_difference": -4.02, "mean_absolute_difference_as_percent_of_the_mean_size": 11.3, "mean_absolute_difference_in_changes_between_members_as_percent_of_their_mean_size": 19.8}, "r²SCAN-D4 against ωB97M-V": {"on_each_member's_sign": {"agree": 12, "disagree": 0}, "on_each_pair's_order": {"agree": 60, "disagree": 0, "too_close_to_tell": 6}, "mean_difference": -7.97, "mean_absolute_difference_as_percent_of_the_mean_size": 12.4, "mean_absolute_difference_in_changes_between_members_as_percent_of_their_mean_size": 15.8}, "ωB97M(2) against ωB97M-V": {"on_each_member's_sign": {"agree": 12, "disagree": 0}, "on_each_pair's_order": {"agree": 65, "disagree": 0, "too_close_to_tell": 1}, "mean_difference": 8.74, "mean_absolute_difference_as_percent_of_the_mean_size": 10.2, "mean_absolute_difference_in_changes_between_members_as_percent_of_their_mean_size": 15.4}, "CCSD(T) against ωB97M-V": {"on_each_member's_sign": {"agree": 6, "disagree": 0}, "on_each_pair's_order": {"agree": 15, "disagree": 0}, "mean_difference": 14.2, "mean_absolute_difference_as_percent_of_the_mean_size": 12.4, "mean_absolute_difference_in_changes_between_members_as_percent_of_their_mean_size": 12.1}}}]}